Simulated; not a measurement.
{"reaction": "SiMe3(NC4H8) → SiMe2(NC4H8) + Me", "what": "Loss of Me from trimethyl(pyrrolidino)silane as a radical, in the gas", "ligands": {"Me": "methyl", "NC4H8": "pyrrolidino"}, "about": "Each species is calculated as one uncharged molecule in vacuum, in its lowest form found, whatever its form in a real solid, liquid or vapour. Molecules are chosen to fill series, and some have never been made.", "series": ["Loss of Me from SiMe3Z as a radical, in the gas"], "method": {"program": "The DFT code, in Gaussian basis sets, with all electrons and scalar relativity (X2C).", "structures": "Shapes, conformers and spins were searched with the learned potential OrbMol-v2. The lowest few of each spin were then relaxed in PBE0-D3(BJ), which also gave the harmonic vibrations. That used x2c-TZVPPall on C and H, and the energies' basis on other atoms.", "energies": "Single points on those structures, each with a search for lower electronic states, in x2c-TZVPPall (quadruple zeta from K on) with added diffuse functions, and with no counterpoise correction. Open shells are unrestricted, and so is a singlet where that lowers it. Each species has the spin that is lowest in ωB97M-V, which is the main method. ωB97M(2) is a double hybrid.", "CCSD(T)": "On restricted Hartree–Fock orbitals, in x2c-TZVPPall, plus MP2's change on going to x2c-QZVPPall with added diffuse functions. Hf to Hg instead have cc-pwCVTZ-PP and cc-pwCVQZ-PP, with core potentials. The valence is correlated, with any shells just under it, and the rest is frozen. It isn't extrapolated to a complete basis.", "thermal_terms": "An ideal gas at 1 bar, of rigid rotors with PBE0-D3(BJ)'s unscaled harmonic vibrations. The entropy of modes under about 100 cm⁻¹ is damped by Grimme's formula. Only one conformer counts, so entropies and free energies of floppy molecules are rough. All the methods share these terms, and the spin–orbit shift.", "charges_and_bond_orders": "Intrinsic charges and spin populations come from the DFT code's own form of intrinsic atomic orbitals, and bond orders are Wiberg–Mayer indices in similar orbitals.", "spin_orbit_coupling": "Only degenerate radicals' first-order lowering is counted, from their PBE0 orbitals, or for a free atom from the DFT code's built-in PBE atom."}, "check_against_measurements": "On 36 measured main-group bond enthalpies (nearly all to H, halogens or alkyls, and none of them to Ga or In), ωB97M-V is off by a mean of 10 kJ/mol (3.1%), and passes the marks that were set beforehand. Its changes between like molecules are 18% off, and 40 of the 40 clear ones have the right sign. The other methods' mean errors are PBE0-D3(BJ) 4.7% on 39, r²SCAN-D4 5.4% on 39, ωB97M(2) 3.3%, CCSD(T) 3.3% on 38. Cases that the two ωB97M functionals were probably fitted to don't count for those.", "check_of_the_search": "Of 139 random reactions that were searched again, with 2.5 times the effort and other random starts, 0 of 263 species and 2 of 32 saddles came out over 4 kJ/mol lower. The largest fall in a barrier was 41 kJ/mol (13%). The reaction enthalpies moved by a mean of 0.1 kJ/mol (0.04%). That leaves out 1 whose repeat hadn't ended.", "products_less_reactants": {"enthalpy_at_298_K_kJ_per_mol": {"ωB97M-V": 387.8, "PBE0-D3(BJ)": 364.4, "r²SCAN-D4": 347.5, "ωB97M(2)": 385.3, "CCSD(T)": 376.7}, "agreement": "The 5 values agree on its sign. They span 40 kJ/mol, or 10% of ωB97M-V's.", "its_parts_kJ_per_mol": {"ωB97M-V electronic energy": 402.1, "spin–orbit shift": 0.0, "PBE0-D3(BJ) zero-point energy": -19.4, "heating to 298 K": 5.0}, "PBE0-D3(BJ)_entropy_at_298_K_J_per_mol_K": 164, "ωB97M-V_Gibbs_energy_at_1_bar_kJ_per_mol": {"298 K": 339, "500 K": 305, "700 K": 272}, "D3(BJ)_dispersion's_part_of_PBE0's_value_kJ_per_mol": 9.0}, "the_broken_bond_in_PBE0-D3(BJ)": {"ligand": "Me", "distances_Å": {"Si–C": 1.878}, "bond_order": 0.84, "relaxed_force_constant_N_per_m": 275, "ligand's_intrinsic_charge_e": -0.33, "ligand's_Bader_charge_e": -0.72, "electronic_energy_to_part_the_unrelaxed_fragments_kJ_per_mol": 416, "their_relaxation_afterwards_kJ_per_mol": {"the rest": -1, "the ligand": -37}}, "ceilings_on_the_rate": {"method": "A rough ceiling, as no path was searched: the equilibrium constant, times the rate at which the two products would rejoin if every collision of hard spheres 5 Å across did so, and at most kT/h. A barrier to rejoining, a change of spin or the need to line up makes the real rate lower, perhaps by powers of ten. It's the forward rate alone, in the high-pressure limit, so a small molecule at a reactor's pressure can be far slower, and a surface far faster. The rates aren't checked against measurements, and an error of 10 kJ/mol changes one 8-fold at 300 °C. The methods share their entropies, whose error can be tenfold too, and isn't in the spread.", "200 °C": {"log10_of_the_rate_per_s": {"ωB97M-V": -24.2, "PBE0-D3(BJ)": -21.6, "r²SCAN-D4": -19.7, "ωB97M(2)": -23.9, "CCSD(T)": -22.9}, "spread_across_methods_in_powers_of_ten": 4.4, "in_ωB97M-V": {"set_by": "the products' parting", "ΔH_kJ_per_mol": 388, "log10_of_the_prefactor_of_exp(−ΔH/RT)_per_s": 18.7}}, "300 °C": {"log10_of_the_rate_per_s": {"ωB97M-V": -16.7, "PBE0-D3(BJ)": -14.6, "r²SCAN-D4": -13.1, "ωB97M(2)": -16.5, "CCSD(T)": -15.7}, "spread_across_methods_in_powers_of_ten": 3.7, "in_ωB97M-V": {"set_by": "the products' parting", "ΔH_kJ_per_mol": 388, "log10_of_the_prefactor_of_exp(−ΔH/RT)_per_s": 18.6}}, "400 °C": {"log10_of_the_rate_per_s": {"ωB97M-V": -11.5, "PBE0-D3(BJ)": -9.7, "r²SCAN-D4": -8.4, "ωB97M(2)": -11.3, "CCSD(T)": -10.6}, "spread_across_methods_in_powers_of_ten": 3.1, "in_ωB97M-V": {"set_by": "the products' parting", "ΔH_kJ_per_mol": 387, "log10_of_the_prefactor_of_exp(−ΔH/RT)_per_s": 18.5}}}, "species": [{"species": "SiMe3(NC4H8)", "name": "trimethyl(pyrrolidino)silane", "formula": "C7H17NSi", "spin": "singlet", "starts_relaxed": {"by the learned potential": 24, "by DFT, until clearly higher": 2}, "in_PBE0-D3(BJ)": {"bonds_to_the_centre": [{"ligand": "Me", "count": 3, "distances_Å": {"Si–C": 1.87}, "bond_order": 0.88, "relaxed_force_constant_N_per_m": 287, "ligand's_intrinsic_charge_e": -0.3}, {"ligand": "NC4H8", "count": 1, "distances_Å": {"Si–N": 1.731}, "bond_order": 0.84, "relaxed_force_constant_N_per_m": 376, "ligand's_intrinsic_charge_e": -0.37}], "angles_degrees": {"C–Si–C": [109, 111], "C–Si–N": [108, 113]}, "centre's_charge_e": {"intrinsic": 1.29, "Bader": 2.93}, "dipole_moment_D": 0.27, "highest_filled_level_eV": -6.04, "orbital_gap_eV": 5.79, "zero_point_energy_kJ_per_mol": 604.6, "entropy_at_298_K_J_per_mol_K": 454, "strongest_harmonic_infrared_bands_[cm⁻¹,km/mol]": [[853, 161], [886, 111], [1111, 148], [1271, 113], [2939, 163]], "atoms_Å": "Si 0.000 0.000 0.000; C 0.933 1.010 -1.267; H 0.313 1.248 -2.134; H 1.801 0.453 -1.630; H 1.290 1.948 -0.837; C 1.117 -0.473 1.423; H 1.480 0.413 1.949; H 0.606 -1.112 2.146; H 1.984 -1.027 1.055; C -0.637 -1.566 -0.819; H -1.196 -2.181 -0.111; H 0.184 -2.173 -1.210; H -1.302 -1.331 -1.654; C -2.826 1.918 2.131; C -2.924 2.657 0.783; C -2.179 1.752 -0.205; N -1.277 0.985 0.630; C -2.042 0.640 1.811; H -2.281 2.520 2.859; H -3.804 1.693 2.559; H -2.436 3.630 0.844; H -3.956 2.827 0.473; H -1.632 2.314 -0.963; H -2.902 1.105 -0.730; H -2.747 -0.186 1.617; H -1.389 0.329 2.627"}}, {"species": "SiMe2(NC4H8)", "name": "dimethyl(pyrrolidino)silicon", "formula": "C6H14NSi", "spin": "doublet", "⟨S²⟩_in_ωB97M-V": 0.752, "starts_relaxed": {"by the learned potential": 24, "by DFT, until clearly higher": 2}, "in_PBE0-D3(BJ)": {"bonds_to_the_centre": [{"ligand": "Me", "count": 2, "distances_Å": {"Si–C": 1.879}, "bond_order": 0.92, "relaxed_force_constant_N_per_m": 267, "ligand's_intrinsic_charge_e": -0.29}, {"ligand": "NC4H8", "count": 1, "distances_Å": {"Si–N": 1.729}, "bond_order": 0.96, "relaxed_force_constant_N_per_m": 391, "ligand's_intrinsic_charge_e": -0.31}], "angles_degrees": {"C–Si–C": [111], "C–Si–N": [108]}, "centre's_charge_e": {"intrinsic": 0.88, "Bader": 2.14}, "centre's_intrinsic_spin_population": 0.75, "dipole_moment_D": 1.18, "highest_filled_level_eV": -4.6, "orbital_gap_eV": 3.3, "zero_point_energy_kJ_per_mol": 507.1, "entropy_at_298_K_J_per_mol_K": 423, "strongest_harmonic_infrared_bands_[cm⁻¹,km/mol]": [[1052, 56], [1110, 134], [2965, 162], [3083, 56], [3135, 66]], "atoms_Å": "Si 0.000 0.000 0.000; C -0.452 1.280 1.300; H 0.443 1.825 1.605; H -1.173 1.999 0.899; H -0.879 0.824 2.194; C 0.834 0.811 -1.476; H 0.154 1.517 -1.963; H 1.718 1.358 -1.144; H 1.160 0.078 -2.216; C -3.719 -1.374 -0.630; C -3.078 -1.650 -2.004; C -1.568 -1.548 -1.754; N -1.459 -0.748 -0.550; C -2.531 -1.196 0.318; H -4.312 -0.460 -0.663; H -4.378 -2.180 -0.304; H -3.396 -0.904 -2.732; H -3.349 -2.629 -2.401; H -1.145 -2.554 -1.605; H -1.031 -1.085 -2.583; H -2.723 -0.473 1.111; H -2.284 -2.157 0.795"}}, {"species": "Me", "name": "methyl radical", "formula": "CH3", "smiles": "[CH3]", "spin": "doublet", "⟨S²⟩_in_ωB97M-V": 0.753}], "run_times": ["search over shapes, conformers and spins, with the learned potential OrbMol-v2, 3 runs (4 to 26 atoms): 14 to 57 s each on 4 vCPUs (AMD EPYC, Intel Xeon).", "PBE0-D3(BJ) relaxations and vibrations, in the DFT code, 2 runs (22 to 26 atoms): 98 to 102 s each on 8 vCPUs (AMD EPYC).", "single points in four functionals, with PBE0's charges and bond orders, in the DFT code, 2 runs (22 to 26 atoms): 53 to 89 s each on 8 vCPUs (AMD EPYC).", "PBE0-D3(BJ) relaxations and vibrations, in the DFT code (4 atoms): 14 s on 4 vCPUs (Intel Xeon).", "single points in four functionals, with PBE0's charges and bond orders, in the DFT code (4 atoms): 15 s on 4 vCPUs (AMD EPYC).", "CCSD(T) in a triple-zeta basis, and MP2 in a quadruple-zeta one, in the DFT code, 2 runs (22 to 26 atoms): 391 to 933 s each on 32 vCPUs (AMD EPYC).", "CCSD(T) in a triple-zeta basis, and MP2 in a quadruple-zeta one, in the DFT code (4 atoms): 4 s on 4 vCPUs (AMD EPYC).", "PBE0-D3(BJ) single points of the two unrelaxed fragments, in the DFT code (22 atoms): 5 s on 8 vCPUs (AMD EPYC)."]}